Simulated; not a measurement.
{"formula": "Mo2NiPt8", "space_group": "C2/m", "property": "magnetocrystalline anisotropy and orbital moments", "method": {"name": "r²SCAN with spin–orbit coupling, in the projected form, by second variation, summed by tetrahedra", "program": "dft", "known_error": "On 20 ferromagnetic metals in our tests, given their measured structures and orders, it had the measured easy direction for 16 and the anisotropy constant within a factor of two for 10, but another order can reverse its sign. r²SCAN has no unique form for spins that can tilt. On 60 random magnets with small cells, in the DFT code but with smearing, older PAW data and coarser k-meshes, the spin–orbit part in its multicollinear form, which we trust less, differed from the projected form's by a median of 21%, and had the other sign for 6. In the projected form, second variation came within 10% of self-consistent runs for 56 of the 58 of those that had both."}, "notes": ["With so heavy an element, second variation can be a third off a self-consistent result.", "The anisotropy is for 0 K, and includes the dipolar energy. We haven't tested the orbital moments against measurements.", "An element's sites are numbered as they come in the structure.", "The remaining notes are on the crystal's structure and ground state.", "r²SCAN can give a metal moments that are too large, or that the real one lacks, and can choose the wrong order."], "caution": "Some of these results are doubtful; see the notes after them.", "values": {"anisotropy_constant_MJ_per_m3": 0.079, "anisotropy_energy_meV_per_magnetic_atom": 0.081, "easy_axis": "[0.47 0 1]", "hard_axis": "[−0.39 0 1]", "direction_is_clear_of_the_k_point_error": false, "spin_magnetisation_T": 0.07, "orbital_moments_μB": {"spins along [0.47 0 1]": {"Mo": -0.007, "Ni": 0.028, "Pt1": -0.003, "Pt2": 0.012, "Pt4": 0.026}, "spins along b": {"Mo": -0.008, "Ni": 0.037, "Pt1": -0.001, "Pt2": 0.008, "Pt4": 0.016}}}, "structure": {"cell": {"a": 14.099, "b": 3.888, "c": 6.184, "beta": 104.57}, "sites": [["Mo", "4i", 0.2725, 0, 0.3656], ["Ni", "2a", 0, 0, 0], ["Pt", "4i", 0.0941, 0, 0.4537], ["Pt", "4i", 0.1804, 0, 0.917], ["Pt", "4i", 0.3606, 0, 0.809], ["Pt", "4i", 0.4528, 0, 0.2661]], "relaxed_in": "r²SCAN", "starting_structure": "a calculated one from the Alexandria database"}, "ground_state": {"method": "r²SCAN", "program": "dft", "energy_above_hull_meV_per_atom": 51, "magnetic_order": "ferromagnetic"}, "notes_on_the_results": {"notes": ["Spin–orbit coupling is added to the collinear state by second variation. In r²SCAN the spin moments within atomic spheres are Mo −0.04, Ni 0.98, Pt2 0.05, Pt4 0.06 μB.", "The easiest direction comes out as [0.47 0 1]. Spins along b cost 0.081 meV per magnetic atom more, and along [−0.39 0 1], the hardest, 1.884. The barrier between the first two is K = 0.079 MJ/m³, to within about 0.061 from the k-points and how they are summed. K is too near its error, so which direction is easier isn't settled.", "In meV per magnetic atom, the energy along b less that along [0.47 0 1] is made of +0.068 from spin–orbit coupling in second variation with smearing, +0.015 from removing the smearing and −0.003 from the dipolar fields between the atoms (without a sample's shape). Half the change in each element's spin–orbit energy is Mo +0.135, Ni −0.126, Pt +0.040. That splits what two elements cause together equally between them, and would add up to the first part if second order were exact.", "Orbital moments are means over a site's atoms, projected on orthogonalised (Löwdin) atomic orbitals, in second variation, and positive where parallel to the atom's spin.", "The anisotropy field 2|K|/M would be 2.65 T and the hardness 4.21, but no field, magnetic hardness or energy product is given as a value, since K's sign isn't settled.", "The dipolar part is summed over the spin density of the run without spin–orbit coupling. It leaves out each atom's field on itself, taking an atom to be all the points that lie nearest to it.", "In its projected form, r²SCAN sees the spin density only along the direction that is being tested, so a tilt of the spins away from that direction has no exchange field.", "The finest k-mesh has 6,075 points. The directions' energies are summed on it by tetrahedra, which have no smearing but converge more slowly with the k-mesh. The density, the spin and orbital moments and the elements' shares have a Gaussian smearing of 0.1 eV. The PAW data and the cutoff, of 627 eV, are the defaults of the DFT code."]}, "run_times": {"this_property": ["r²SCAN single point (11 atoms, 225 k-points, spin-polarised): 43 s on 8 vCPUs (Intel Xeon).", "NumPy and SciPy, dipolar sum over the spin density: 4 s on 8 vCPUs (Intel Xeon).", "r²SCAN single point with force-theorem magnetic anisotropy, continued from the converged state, 2 runs (11 atoms, 225 k-points, spin-polarised): 7.8 min (1,800-point k-mesh for the non-self-consistent bands) and 19 min (6,075-point k-mesh for the non-self-consistent bands) on 8 vCPUs (Intel Xeon).", "Together these used 3.6 vCPU-hours."]}}